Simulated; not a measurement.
{"formula": "ZrIrPtIn", "space_group": "I-4m2", "property": "relaxed structure and formation energy", "method": {"name": "r²SCAN", "program": "our DFT code", "known_error": "On alloys and other crystals with few anions or none in our tests, it missed measured formation enthalpies by 0.05 eV per atom and volumes by 1.5% on average. Its competing phases and elements may have used any of our builds. Put on one zero, their energies agreed within 0.13 meV per atom in nine of ten, but about one magnetic run in fifty ended in another state."}, "notes": ["A learned potential took the relaxation's first steps, and DFT finished it. No distortion of lower symmetry was looked for, except any that an order of spins or orbitals brings, so the crystal may be unstable against one.", "The values with spin–orbit coupling rest on a further run, with no atom moved. All the others leave it out. In our tests on six compounds, our DFT code and VASP differed by 0.01 eV per atom on average in the coupling's effect on the formation energy.", "The hull is built from a list of measured and predicted phases of these elements, in the same method. Most of those were relaxed by a learned potential and then loosely by DFT, which in a few left the potential's cell as it was.", "In our tests the cohesive energies of 22 transition metals missed by 0.4 eV per atom on average, and a compound carries its elements' errors in proportion.", "The states at the Fermi level are averaged over about 0.1 eV.", "The formation energy is relative to ω-Zr (lower in r²SCAN than its usual form), fcc Ir, fcc Pt and tetragonal In.", "Our list of phases has no other structure of this formula, so none was compared."], "structure": {"cell": {"a": 4.23, "c": 7.751}, "sites": [["Zr", "2a", 0, 0, 0], ["Ir", "2c", 0, 0.5, 0.25], ["Pt", "2d", 0, 0.5, 0.75], ["In", "2b", 0, 0, 0.5]], "relaxed_in": "r²SCAN", "before_relaxation": {"source": "a calculated one from the Alexandria database", "space_group": "I-4m2", "cell": {"a": 4.262, "c": 7.8}, "sites": [["Zr", "2a", 0, 0, 0], ["Ir", "2c", 0, 0.5, 0.25], ["Pt", "2d", 0, 0.5, 0.75], ["In", "2b", 0, 0, 0.5]]}}, "values": {"formation_energy_eV_per_atom": -0.803, "energy_above_hull_meV_per_atom": 59, "cohesive_energy_eV_per_atom": 6.03, "band_gap_eV": 0.0, "states_at_fermi_level_per_eV_per_atom": 0.11, "unenhanced_sommerfeld_coefficient_mJ_per_K2_per_mol_of_atoms": 0.25, "density_g_per_cm3": 14.21, "volume_Å3_per_atom": 17.34, "magnetic_order": "none", "formation_energy_with_spin_orbit_eV_per_atom": -0.783, "band_gap_with_spin_orbit_eV": 0.0, "states_at_fermi_level_with_spin_orbit_per_eV_per_atom": 0.11, "dimensions_of_bonding": 3, "is_polar": false, "nearest_neighbours_Å": {"Ir–In": 2.87, "Zr–Ir": 2.87, "Zr–Pt": 2.87}, "neighbours": {"Zr": "4 Ir at 2.87 Å, 4 Pt at 2.87 Å and 4 In at 2.99 Å [cuboctahedron]", "Ir": "4 Zr at 2.87 Å, 4 In at 2.87 Å and 4 Pt at 2.99 Å [cuboctahedron]", "Pt": "4 Zr at 2.87 Å, 4 In at 2.87 Å and 4 Ir at 2.99 Å [cuboctahedron]", "In": "4 Ir at 2.87 Å, 4 Pt at 2.87 Å and 4 Zr at 2.99 Å [cuboctahedron]"}, "lowest_mixture_of_other_formulas": [{"formula": "Zr2Pt2In", "space_group": "P4_2/mnm", "share_of_atoms": 0.417, "formation_energy_eV_per_atom": -1.063, "structure_is_from": "our own calculations"}, {"formula": "ZrIr3", "space_group": "Pm-3m", "share_of_atoms": 0.333, "formation_energy_eV_per_atom": -0.802, "structure_is_from": "the Materials Project"}, {"formula": "PtIn2", "space_group": "Fm-3m", "share_of_atoms": 0.25, "formation_energy_eV_per_atom": -0.608, "structure_is_from": "the Materials Project"}], "energy_above_that_mixture_meV_per_atom": 59}, "notes_on_the_results": {"notes": ["No lower state came from starting with parallel spins.", "It has no gap, as the valence and conduction bands overlap, by at least 0.39 eV.", "With spin–orbit coupling it has no gap, as the valence and conduction bands overlap by at least 0.41 eV. Without it there is none, as they overlap by at least 0.39 eV. The two overlaps come from different k-points, so a change in them needn't all be the coupling's."]}, "run_times": {"relaxation_and_ground_state": ["The learned potential PET-MAD, first guess at the structure, which DFT may not use (4 atoms): 19 s on 4 vCPUs (AMD EPYC).", "Our DFT code, r²SCAN single point, 4 runs (4 atoms): from 5 s (432 k-points, light settings) to 15 s (432 k-points, spin-polarised, light settings) on 4 vCPUs (Intel Xeon), summing to 42 s.", "Our DFT code, r²SCAN relaxation (4 atoms, 600 k-points, 5 steps): 12 s on 4 vCPUs (Intel Xeon).", "Our DFT code, r²SCAN relaxation (4 atoms, 3,456 k-points, 3 steps): 17 s on 16 vCPUs (Intel Xeon).", "Our DFT code, r²SCAN single point with band energies, 3 runs (4 atoms, 9×9×9 k-mesh): from 7 s (bands at 17 k-points) to 19 s (bands at 301 k-points) on 4 vCPUs, summing to 35 s.", "Our DFT code, r²SCAN single point with band energies (4 atoms, 9×9×9 k-mesh, bands at 918 k-points): 19 s on 16 vCPUs (Intel Xeon).", "Our DFT code, r²SCAN single point with density of states (4 atoms, 2,025 k-points): 16 s on 4 vCPUs (AMD EPYC).", "Our DFT code, r²SCAN+SOC single point with density of states (4 atoms, 2,025 k-points): 27 s on 16 vCPUs (Intel Xeon).", "Our DFT code, r²SCAN+SOC single point with band energies (4 atoms, 2,025 k-points, bands at 11 k-points): 13 s on 16 vCPUs (AMD EPYC).", "Together these used 29 vCPU-minutes."]}}